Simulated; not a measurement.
{"series": "Guests put into the same voids of amorphous Ru₃₇Ta₃₇N₂₆, in which only the guest changes", "guest": "B", "host": "amorphous Ru₃₇Ta₃₇N₂₆", "what": "One extra B atom, put in turn into each cell's roomiest void and the roomiest that lies 4.5 Å or more from that, and the lowest way that was found out of the place in which it comes to rest. That can be the site of a host atom, which it has pushed away. These are single hops, often uphill or with neighbours moving too, and not a path across the film.", "method": "Plane-wave PAW DFT in our DFT code, in neutral cells at the host's own lattice, with a Gaussian smearing of 0.1 eV and no vibrational terms. r²SCAN relaxed the atoms to about 0.025 eV/Å, and ran climbing-image elastic bands to 0.06, at the one k-point (¼, ¼, ¼) and without the program's default test that a top has only one unstable direction. Its energies are single points with a search for lower electronic states, on a shifted 2×2×2 mesh, with a smooth cutoff centred on 510 eV, and are extrapolated to no smearing. PBEsol and RPBE have the same structures, scaled to the host's volume in that functional, with no relaxation or search of their own, so a very low barrier can come out negative. They start from r²SCAN's state, or for a foreign guest from V to Ni afresh, with a moment on it.", "search": "The learned potential PET-MAD-S 1.6 let the guest fall, up to six times, to any lower state that it found within 2 Å or behind a barrier under 0.3 eV. It then pulled it in up to 16 directions until it rested in a well 2 Å or more away, and relaxed up to six of those paths. r²SCAN ran up to four of the lowest. From r²SCAN's start, another learned potential then made bands to up to 32 points around the guest, and r²SCAN ran up to three of the lowest. Where r²SCAN met a lower start, both searches proposed again from there, for up to six rounds in all. r²SCAN's lowest band from the last start that moves the guest 1.8 Å or more is given, with any that ends in a well preferred.", "definitions": "The solution energy is the cell's with the guest, less the host's and that of an atom of the guest's element. Where the host relaxed to a lower state once the guest was taken out, that state is the reference (host_settled_by_eV). The barrier is the path's top over its start, and the top over the element is the sum of those two. Any settling of the glass along the path counts in its top and end. An element's reference is its crystal, relaxed in each functional: α-rhombohedral B. A rate is (kT/h) exp(−barrier/kT), with that prefactor assumed, for a guest that is already at the start. It ignores the hop back, and so is no rate of diffusion. Neighbours lie within 0.45 Å of the sum of the two covalent radii. Charges and volumes are Bader's, and are null where the program warned of unstable basins at or beside the guest, and for Be, whose charges proved erratic. Moments are Hirshfeld's, and in a host that is otherwise no magnet a small one on the cell alone may be an artefact. atoms_near lists those within 3.6 Å of the guest, by their x, y and z from it in Å. band is at the one k-point, and gives each image's distance of the guest from its start in Å, and its energy in eV. Of the other bands, an unfinished one was usually stopped as too high, so its top is no saddle, and one to no well ends under 0.05 eV below its top. band's_warnings are the program's own codes. estimated_change_at_a_relaxed_volume_eV comes from the pressures and the bulk modulus, and isn't included in any value.", "lab_check": "This missed its check. It rests on three loose measurements of Cu's activation energy, with a mark of 25% on average. The last probably includes the energy of solution, and our mean top over the element is 58% under it. We found no value that we could use for amorphous Ta–N, Ta–Si–N, Ti–Si–N, W–N or a carbide. In 32 scored cases in metallic glasses the same barrier was on average 53% off, and too low in all. So these single hops' barriers and rates shouldn't be taken for those of long-range diffusion. No solution energy was checked.", "known_errors": "Sites differ, so in nitrides and carbides a case's mean solution energy has a standard error of about 0.24 eV (34% of its typical size), and its mean barrier one of 0.23 eV (18%). In other hosts those are 0.16 eV (26%) and 0.18 eV (16%). A missed path leaves a barrier too high, and a missed site leaves a solution energy too high and usually its barrier too low. A settling of the glass that no run exposed counts as binding, and leaves a solution energy too low. The later rounds of the search lowered the first round's top by over 0.1 eV in 161 of 791 voids. In 5% of hops the motion across the top is chiefly the host's, so the barrier of the guest's own step may differ. In 15 cases, a search twice as hard from another seed moved 90 solution energies by a mean of 0.24 eV (31% of their mean size): 22 down and 14 up by over 0.1 eV, and at worst by 2.0. It moved 88 barriers by a mean of 0.29 eV (22% of their mean size): 22 down and 24 up by over 0.1 eV, and at worst by 2.5. It moved those 15 cases' mean barriers by a mean of 0.16 eV (12% of their mean size). Going from the one k-point to the mesh moved 1309 barriers of voids and vacancies by a mean of 0.05 eV (5% of their mean size), and a 3×3×3 mesh then moved 16 voids' barriers by a mean of 0.02 eV (1% of their mean size). VASP's r²SCAN, on the same structures, differed from 23 barriers by a mean of 0.005 eV (0.5% of their mean size). The test of a top's order left 13 voids' barriers unchanged, 12 of them in metallic glasses. Three more, in trial cells of nitrides, gave no comparison, as the repeat found a lower start. No larger cell was tried.", "the_host": {"cells": "3 periodic cells with no surface, chosen from four or five for a low energy and no strong Bragg peak, though so small a cell can be partly ordered or demixed. Learned potentials quenched them from the melt (NEP89, under 1 GPa, at about 40 and 100 K/ps), with springs to keep hot anions from pairing. The learned PET-MAD-S 1.6 annealed each briefly and kept whichever of 540 or more local disturbances, swaps of unlike atoms among them, lowered it, and r²SCAN relaxed it to about zero stress. Such a glass can still settle further, and a deposited film can be more porous, less pure or crystalline.", "atoms_in_a_cell": {"N": 28, "Ru": 40, "Ta": 40}, "in_r²SCAN_without_spin": {"density_g_cm3": 13.24, "one_cell's_rough_bulk_modulus_GPa": 230, "states_at_the_Fermi_level_per_eV_and_atom": 0.48, "mean_Bader_charges_e": {"N": -1.59, "Ru": -0.57, "Ta": 1.68}}}, "over_the_voids": {"solution_energy_eV": {"count": 6, "mean": {"r²SCAN": 0.2, "PBEsol": 0.06, "RPBE": 0.18}, "r²SCAN's_range": [-0.61, 0.44], "r²SCAN's_standard_error": 0.17, "methods'_agreement_beyond_0.05_eV": {"on_each_member's_sign": {"agree": 6, "disagree": 0}, "on_each_pair's_order": {"agree": 6, "disagree": 5, "too_close_to_tell": 4}}}, "barrier_eV": {"count": 6, "mean": {"r²SCAN": 1.22, "PBEsol": 1.16, "RPBE": 1.17}, "r²SCAN's_range": [0.91, 1.82], "r²SCAN's_standard_error": 0.13, "methods'_agreement_beyond_0.05_eV": {"on_each_member's_sign": {"agree": 6, "disagree": 0}, "on_each_pair's_order": {"agree": 9, "disagree": 3, "too_close_to_tell": 3}}}, "top_over_the_element_eV": {"count": 6, "mean": {"r²SCAN": 1.42, "PBEsol": 1.22, "RPBE": 1.35}, "r²SCAN's_range": [1.17, 1.68], "r²SCAN's_standard_error": 0.08, "methods'_agreement_beyond_0.05_eV": {"on_each_member's_sign": {"agree": 6, "disagree": 0}, "on_each_pair's_order": {"agree": 10, "disagree": 3, "too_close_to_tell": 2}}}}, "voids": [{"cell": 1, "solution_energy_eV": {"r²SCAN": 0.26, "PBEsol": 0.18, "RPBE": 0.23}, "barrier_eV": {"r²SCAN": 0.91, "PBEsol": 0.76, "RPBE": 0.86}, "top_over_the_element_eV": {"r²SCAN": 1.17, "PBEsol": 0.93, "RPBE": 1.08}, "end_over_start_eV": {"r²SCAN": -0.54, "PBEsol": -0.77, "RPBE": -0.47}, "log10_of_the_hop's_rate_per_s": {"100 °C": {"r²SCAN": 0.6, "PBEsol": 2.7, "RPBE": 1.3, "spread": 2.1}, "400 °C": {"r²SCAN": 6.3, "PBEsol": 7.5, "RPBE": 6.7, "spread": 1.2}}, "host_settled_by_eV": {"r²SCAN": 0.14}, "in_r²SCAN": {"start's_distance_from_the_void_Å": 1.0, "at_the_start": {"neighbours": {"N": {"count": 1, "shortest_Å": 1.47, "mean_Å": 1.47}, "Ru": {"count": 3, "shortest_Å": 2.13, "mean_Å": 2.2}, "Ta": {"count": 2, "shortest_Å": 2.25, "mean_Å": 2.4}}, "charge_e": 0.46, "volume_Å³": 6.2, "moment_μB": 0.0}, "host_atoms_displaced_over_1_Å_at_the_start": {}, "rise_in_the_cell's_pressure_on_insertion_GPa": 1.01, "estimated_change_at_a_relaxed_volume_eV": {"solution_energy": -0.01, "barrier": 0.0}, "at_the_top": {"neighbours": {"N": {"count": 1, "shortest_Å": 1.4, "mean_Å": 1.4}, "Ru": {"count": 2, "shortest_Å": 2.12, "mean_Å": 2.22}, "Ta": {"count": 4, "shortest_Å": 2.28, "mean_Å": 2.61}}, "charge_e": 0.57, "volume_Å³": 6.3, "moment_μB": 0.0, "atoms_near": "N 0.31 -0.31 1.33; Ru -0.04 2.02 -0.64; Ta 1.46 -0.41 -1.71; Ru -1.14 -1.36 -1.49; Ta -0.12 -2.29 0.83; N -0.43 0.38 -2.41; N -1.75 1.69 0.52; Ta 2.50 -0.56 1.17; Ta -1.15 1.13 2.40; Ru -3.05 -0.32 0.26; N 2.53 1.49 1.15; Ru 0.70 -0.60 3.24; N 3.39 -0.56 -0.72; N -1.60 -3.12 -0.51; Ta -2.47 0.87 -2.41"}, "moving_most_across_the_top": "the guest", "at_the_end": {"neighbours": {"N": {"count": 2, "shortest_Å": 1.47, "mean_Å": 1.47}, "Ru": {"count": 1, "shortest_Å": 2.05, "mean_Å": 2.05}, "Ta": {"count": 5, "shortest_Å": 2.44, "mean_Å": 2.6}}, "charge_e": 1.12, "volume_Å³": 4.7, "moment_μB": 0.0, "cell's_moment_μB": 0.6}, "jump_Å": 2.73, "neighbours_left_behind": 4, "other_atoms_that_moved_over_1_Å": [], "band": [[0.0, 0.0], [0.4, 0.35], [0.8, 0.54], [1.1, 0.33], [1.1, 0.78], [1.4, 0.92], [1.6, 0.84], [2.1, 0.74], [2.6, -0.23], [2.7, -0.52]], "other_bands'_tops_eV": ["1.05", "1.06", "1.07", "1.18", "1.31 (unfinished)", "1.43 (unfinished)"], "moved_with_spin": false, "rise_in_the_cell's_pressure_from_start_to_top_GPa": 0.0}}, {"cell": 1, "took_the_site_of_a_host_atom": "N", "solution_energy_eV": {"PBEsol": 0.44, "RPBE": 0.15}, "barrier_eV": {"PBEsol": 1.07, "RPBE": 1.3}, "top_over_the_element_eV": {"PBEsol": 1.5, "RPBE": 1.44}, "end_over_start_eV": {"PBEsol": -0.82, "RPBE": -0.13}, "log10_of_the_hop's_rate_per_s": {"100 °C": {"r²SCAN": -3.0, "PBEsol": -1.5, "RPBE": -4.6, "spread": 3.1}, "400 °C": {"r²SCAN": 4.3, "PBEsol": 5.2, "RPBE": 3.4, "spread": 1.8}}, "in_r²SCAN": {"start's_distance_from_the_void_Å": 1.7, "at_the_start": {"neighbours": {"N": {"count": 1, "shortest_Å": 1.47, "mean_Å": 1.47}, "Ru": {"count": 2, "shortest_Å": 2.2, "mean_Å": 2.21}, "Ta": {"count": 4, "shortest_Å": 2.2, "mean_Å": 2.41}}, "charge_e": 0.01, "volume_Å³": 8.5, "moment_μB": 0.0, "atoms_near": "N 0.19 -0.50 1.37; Ta -0.88 1.70 -1.07; Ru 1.58 0.52 -1.45; Ru 1.45 1.17 1.21; Ta -1.36 0.73 1.76; Ta 1.67 -1.65 0.58; N 0.11 -2.64 -0.46; Ta 0.26 -1.43 -2.26; Ta -3.22 -0.19 -0.46; N -2.49 0.71 -2.16; N -3.00 -0.42 1.60; Ru -0.09 3.40 1.17"}, "host_atoms_displaced_over_1_Å_at_the_start": {"N": 1}, "rise_in_the_cell's_pressure_on_insertion_GPa": 2.6, "estimated_change_at_a_relaxed_volume_eV": {"solution_energy": -0.12, "barrier": 0.08}, "at_the_top": {"neighbours": {"N": {"count": 1, "shortest_Å": 1.37, "mean_Å": 1.37}, "Ru": {"count": 2, "shortest_Å": 1.9, "mean_Å": 2.06}, "Ta": {"count": 3, "shortest_Å": 2.31, "mean_Å": 2.35}}, "charge_e": 0.38, "volume_Å³": 6.6, "moment_μB": 0.0, "atoms_near": "N -0.70 -0.32 1.14; Ru 1.24 0.80 -1.20; Ru 0.90 0.92 1.80; Ta -1.52 1.72 -0.28; Ta -0.19 -1.59 -1.72; Ta 0.99 -1.78 1.26; N -0.43 -2.75 0.08; Ta -1.70 0.13 2.77; Ru 2.49 -1.93 -0.97; N -2.88 0.54 -1.57; Ta 1.43 3.10 0.33; Ta 3.37 -0.09 0.89"}, "moving_most_across_the_top": "the guest", "at_the_end": {"neighbours": {"Ru": {"count": 4, "shortest_Å": 2.04, "mean_Å": 2.13}, "Ta": {"count": 3, "shortest_Å": 2.34, "mean_Å": 2.39}}, "charge_e": -0.58, "volume_Å³": 7.9, "moment_μB": 0.0}, "jump_Å": 2.49, "neighbours_left_behind": 3, "other_atoms_that_moved_over_1_Å": ["N 1.7", "N 1.0"], "band": [[0.0, 0.0], [0.1, 0.23], [0.2, 0.37], [0.5, 0.52], [0.8, 1.19], [1.2, 1.07], [1.7, 0.77], [2.4, -0.01], [2.5, -0.35], [2.5, -0.51]], "other_bands'_tops_eV": ["1.47 (unfinished)", "1.67 (unfinished)", "1.68 (unfinished)", "2.15 (unfinished)", "2.16 (unfinished)"], "moved_with_spin": false, "rise_in_the_cell's_pressure_from_start_to_top_GPa": -1.05}}, {"cell": 2, "solution_energy_eV": {"r²SCAN": 0.36, "PBEsol": 0.14, "RPBE": 0.28}, "barrier_eV": {"r²SCAN": 1.16, "PBEsol": 1.07, "RPBE": 1.25}, "top_over_the_element_eV": {"r²SCAN": 1.52, "PBEsol": 1.21, "RPBE": 1.53}, "end_over_start_eV": {"r²SCAN": 0.66, "PBEsol": 0.58, "RPBE": 0.81}, "log10_of_the_hop's_rate_per_s": {"100 °C": {"r²SCAN": -2.7, "PBEsol": -1.5, "RPBE": -4.0, "spread": 2.5}, "400 °C": {"r²SCAN": 4.5, "PBEsol": 5.1, "RPBE": 3.8, "spread": 1.3}}, "in_r²SCAN": {"start's_distance_from_the_void_Å": 2.2, "at_the_start": {"neighbours": {"N": {"count": 1, "shortest_Å": 1.43, "mean_Å": 1.43}, "Ta": {"count": 5, "shortest_Å": 2.29, "mean_Å": 2.46}}, "charge_e": 0.07, "volume_Å³": 10.3, "moment_μB": 0.0, "atoms_near": "N -1.24 -0.69 0.15; Ta 0.76 2.09 0.51; Ta -1.01 0.28 2.09; Ta 1.19 0.19 -2.03; Ta -1.73 1.02 -1.27; N 0.89 -1.83 -1.67; N -1.40 2.01 0.99; Ta -1.14 -1.98 -1.85; N 1.78 2.07 -1.23; N 0.81 -0.45 2.91; Ru -0.02 2.78 -2.10; Ta -3.39 -1.02 0.17; N 3.18 -0.30 -1.58"}, "host_atoms_displaced_over_1_Å_at_the_start": {"N": 1}, "rise_in_the_cell's_pressure_on_insertion_GPa": 0.39, "estimated_change_at_a_relaxed_volume_eV": {"solution_energy": 0.0, "barrier": 0.0}, "at_the_top": {"neighbours": {"N": {"count": 1, "shortest_Å": 1.41, "mean_Å": 1.41}, "Ta": {"count": 5, "shortest_Å": 2.49, "mean_Å": 2.7}}, "charge_e": 0.82, "volume_Å³": 8.8, "moment_μB": 0.0, "atoms_near": "N 0.11 -0.23 -1.39; N 0.71 -1.85 0.57; N -2.15 0.71 -0.28; Ta -1.50 1.29 1.51; Ta 0.39 -0.88 2.36; Ta -1.90 -0.56 -1.98; Ta 0.62 -2.39 -1.37; Ta 0.50 1.72 -2.20; N -1.62 -1.44 2.00; N 0.21 1.22 2.86; N 2.44 1.13 -1.70; N 2.43 -0.55 2.04; Ta -0.72 -3.32 1.11"}, "moving_most_across_the_top": "the guest", "at_the_end": {"neighbours": {"N": {"count": 2, "shortest_Å": 1.45, "mean_Å": 1.47}, "Ta": {"count": 4, "shortest_Å": 2.47, "mean_Å": 2.7}}, "charge_e": 1.31, "volume_Å³": 7.2, "moment_μB": 0.0}, "jump_Å": 2.14, "neighbours_left_behind": 4, "other_atoms_that_moved_over_1_Å": [], "band": [[0.0, 0.0], [0.2, 0.19], [0.6, 0.21], [0.6, 0.18], [0.8, 0.19], [1.1, 0.6], [1.6, 1.13], [2.1, 0.64]], "other_bands'_tops_eV": ["1.30", "1.30", "1.45", "1.30 (unfinished)", "1.30 (unfinished)"], "moved_with_spin": false, "rise_in_the_cell's_pressure_from_start_to_top_GPa": -0.92}}, {"cell": 2, "solution_energy_eV": {"r²SCAN": 0.44, "PBEsol": 0.1, "RPBE": 0.48}, "barrier_eV": {"r²SCAN": 1.24, "PBEsol": 1.19, "RPBE": 1.13}, "top_over_the_element_eV": {"r²SCAN": 1.68, "PBEsol": 1.3, "RPBE": 1.61}, "end_over_start_eV": {"r²SCAN": 0.53, "PBEsol": 0.5, "RPBE": 0.48}, "log10_of_the_hop's_rate_per_s": {"100 °C": {"r²SCAN": -3.9, "PBEsol": -3.2, "RPBE": -2.4, "spread": 1.5}, "400 °C": {"r²SCAN": 3.9, "PBEsol": 4.2, "RPBE": 4.7, "spread": 0.8}}, "in_r²SCAN": {"start's_distance_from_the_void_Å": 0.9, "at_the_start": {"neighbours": {"N": {"count": 3, "shortest_Å": 1.48, "mean_Å": 1.51}, "Ru": {"count": 1, "shortest_Å": 2.36, "mean_Å": 2.36}, "Ta": {"count": 4, "shortest_Å": 2.52, "mean_Å": 2.59}}, "charge_e": 1.88, "volume_Å³": 2.7, "moment_μB": 0.0}, "host_atoms_displaced_over_1_Å_at_the_start": {}, "rise_in_the_cell's_pressure_on_insertion_GPa": -0.09, "estimated_change_at_a_relaxed_volume_eV": {"solution_energy": 0.0, "barrier": -0.01}, "at_the_top": {"neighbours": {"N": {"count": 2, "shortest_Å": 1.42, "mean_Å": 1.44}, "Ta": {"count": 3, "shortest_Å": 2.35, "mean_Å": 2.49}}, "charge_e": 1.39, "volume_Å³": 4.5, "moment_μB": 0.0}, "moving_most_across_the_top": "the guest", "at_the_end": {"neighbours": {"N": {"count": 3, "shortest_Å": 1.48, "mean_Å": 1.48}, "Ta": {"count": 5, "shortest_Å": 2.58, "mean_Å": 2.7}}, "charge_e": 2.14, "volume_Å³": 2.2, "moment_μB": 0.0}, "jump_Å": 2.32, "neighbours_left_behind": 6, "other_atoms_that_moved_over_1_Å": [], "band": [[0.0, 0.0], [0.0, 0.12], [0.3, 0.95], [1.1, 1.15], [1.6, 0.67], [1.7, 0.9], [2.3, 0.41]], "other_bands'_tops_eV": ["1.15", "1.16", "1.54 (unfinished)", "1.65 (unfinished)", "1.71 (unfinished)"], "moved_with_spin": false, "rise_in_the_cell's_pressure_from_start_to_top_GPa": 0.57}}, {"cell": 3, "solution_energy_eV": {"r²SCAN": 0.4, "PBEsol": 0.27, "RPBE": 0.5}, "barrier_eV": {"r²SCAN": 1.0, "PBEsol": 1.07, "RPBE": 0.8}, "top_over_the_element_eV": {"r²SCAN": 1.4, "PBEsol": 1.34, "RPBE": 1.3}, "end_over_start_eV": {"r²SCAN": -0.17, "PBEsol": 0.03, "RPBE": -0.22}, "log10_of_the_hop's_rate_per_s": {"100 °C": {"r²SCAN": -0.7, "PBEsol": -1.6, "RPBE": 2.1, "spread": 3.7}, "400 °C": {"r²SCAN": 5.6, "PBEsol": 5.1, "RPBE": 7.2, "spread": 2.1}}, "in_r²SCAN": {"start's_distance_from_the_void_Å": 1.5, "at_the_start": {"neighbours": {"N": {"count": 2, "shortest_Å": 1.48, "mean_Å": 1.48}, "Ru": {"count": 1, "shortest_Å": 2.13, "mean_Å": 2.13}, "Ta": {"count": 4, "shortest_Å": 2.47, "mean_Å": 2.62}}, "charge_e": 1.25, "volume_Å³": 4.2, "moment_μB": 0.0, "atoms_near": "N 0.70 0.14 -1.30; N 0.11 0.97 1.12; Ru -1.06 -1.85 -0.14; Ta 0.43 -1.17 2.13; Ta -1.45 0.28 -1.98; N -1.96 1.53 -0.47; Ta -2.37 0.17 1.09; N 2.05 -1.73 0.88; N 2.66 1.06 0.43; Ta 2.63 -0.60 -1.07; Ta -1.09 2.94 0.79; Ta 2.04 2.47 -0.88; Ru -0.92 1.25 2.97; Ta 0.45 -1.77 -2.83; Ta 1.73 1.93 2.27; N 0.32 3.44 -0.59; Ta 1.07 -3.35 -0.15; N 1.95 -0.03 2.94"}, "host_atoms_displaced_over_1_Å_at_the_start": {}, "rise_in_the_cell's_pressure_on_insertion_GPa": 0.38, "estimated_change_at_a_relaxed_volume_eV": {"solution_energy": 0.0, "barrier": -0.05}, "at_the_top": {"neighbours": {"N": {"count": 1, "shortest_Å": 1.41, "mean_Å": 1.41}, "Ru": {"count": 1, "shortest_Å": 1.93, "mean_Å": 1.93}, "Ta": {"count": 5, "shortest_Å": 2.4, "mean_Å": 2.59}}, "charge_e": 0.56, "volume_Å³": 6.8, "moment_μB": 0.0, "atoms_near": "N 0.68 0.87 -0.88; Ru -1.16 -0.86 1.28; Ta -1.39 1.42 -1.35; Ta 0.55 -0.97 -2.19; Ta 1.12 -2.21 0.61; Ta 0.54 0.37 2.66; N 2.11 -0.60 1.71; Ta 2.72 0.50 -0.36; N 2.24 -1.47 -1.02; Ru -2.05 -1.23 -1.90; N -0.96 -2.90 0.69; N -0.01 2.29 2.17; Ta -2.18 1.39 1.82; N -1.81 2.63 0.21; N 2.61 2.13 1.10; Ru -3.60 -0.11 0.01"}, "moving_most_across_the_top": "Ru, 1.9 Å from the guest", "at_the_end": {"neighbours": {"N": {"count": 1, "shortest_Å": 1.63, "mean_Å": 1.63}, "Ru": {"count": 2, "shortest_Å": 2.09, "mean_Å": 2.1}, "Ta": {"count": 5, "shortest_Å": 2.27, "mean_Å": 2.51}}, "charge_e": -0.18, "volume_Å³": 8.2, "moment_μB": 0.0}, "jump_Å": 2.99, "neighbours_left_behind": 5, "other_atoms_that_moved_over_1_Å": ["Ru 1.1"], "band": [[0.0, 0.0], [0.1, 0.2], [0.6, 0.43], [0.9, 0.11], [1.0, 0.02], [1.1, 0.46], [1.3, 0.93], [1.7, 0.57], [1.9, 0.5], [2.4, 0.34], [3.0, -0.2]], "other_bands'_tops_eV": ["0.93", "0.93", "1.56", "1.56 (unfinished)", "1.60 (unfinished)", "1.87 (unfinished)"], "moved_with_spin": false, "rise_in_the_cell's_pressure_from_start_to_top_GPa": 1.22}}, {"cell": 3, "doubts": ["Some of these results are doubtful; see the notes after them."], "solution_energy_eV": {"r²SCAN": -0.61, "PBEsol": -0.74, "RPBE": -0.55}, "barrier_eV": {"r²SCAN": 1.82, "PBEsol": 1.79, "RPBE": 1.67}, "top_over_the_element_eV": {"r²SCAN": 1.21, "PBEsol": 1.06, "RPBE": 1.12}, "end_over_start_eV": {"r²SCAN": 1.77, "PBEsol": 1.71, "RPBE": 1.63}, "log10_of_the_hop's_rate_per_s": {"100 °C": {"r²SCAN": -11.7, "PBEsol": -11.3, "RPBE": -9.7, "spread": 2.0}, "400 °C": {"r²SCAN": -0.5, "PBEsol": -0.3, "RPBE": 0.6, "spread": 1.1}}, "in_r²SCAN": {"start's_distance_from_the_void_Å": 0.7, "at_the_start": {"neighbours": {"Ru": {"count": 2, "shortest_Å": 2.18, "mean_Å": 2.19}, "Ta": {"count": 5, "shortest_Å": 2.29, "mean_Å": 2.47}}, "charge_e": -1.02, "volume_Å³": 10.7, "moment_μB": 0.0, "atoms_near": "Ru -0.03 -2.17 0.16; Ru 0.27 1.57 -1.52; Ta 1.20 -0.38 1.91; Ta -0.86 1.63 1.46; Ta 2.06 -0.60 -1.04; Ta -0.92 -0.74 -2.16; Ta -2.49 -1.41 0.35; N 2.32 1.47 -1.14; N -2.69 0.52 1.21; N -0.52 0.10 3.01; N -2.74 -0.30 -1.42; Ta -2.66 1.62 -0.66; Ta 2.01 2.64 0.49; Ru -0.85 -2.04 2.82"}, "host_atoms_displaced_over_1_Å_at_the_start": {"N": 1}, "rise_in_the_cell's_pressure_on_insertion_GPa": 0.48, "estimated_change_at_a_relaxed_volume_eV": {"solution_energy": 0.0, "barrier": -0.02}, "at_the_top": {"neighbours": {"N": {"count": 1, "shortest_Å": 1.52, "mean_Å": 1.52}, "Ru": {"count": 1, "shortest_Å": 2.29, "mean_Å": 2.29}, "Ta": {"count": 4, "shortest_Å": 2.2, "mean_Å": 2.29}}, "charge_e": -0.21, "volume_Å³": 8.7, "moment_μB": 0.0, "atoms_near": "N 0.85 0.50 -1.16; Ta -0.17 -1.57 1.53; Ta 0.75 2.16 0.08; Ru -1.08 0.69 -1.90; Ta 0.84 -1.55 -1.47; Ta -1.96 0.78 1.13; Ru 1.26 0.78 2.43; Ru 2.47 -1.02 1.04; N -0.60 2.21 1.87; N -0.78 2.91 -1.05; N -1.77 -0.84 2.57; Ru -1.37 -3.12 -0.23; Ta 3.33 0.29 -1.06"}, "moving_most_across_the_top": "the guest", "at_the_end": {"neighbours": {"N": {"count": 1, "shortest_Å": 1.53, "mean_Å": 1.53}, "Ru": {"count": 3, "shortest_Å": 2.28, "mean_Å": 2.48}, "Ta": {"count": 4, "shortest_Å": 2.18, "mean_Å": 2.36}}, "charge_e": -0.17, "volume_Å³": 8.2, "moment_μB": 0.0}, "jump_Å": 2.02, "neighbours_left_behind": 3, "other_atoms_that_moved_over_1_Å": [], "band": [[0.0, 0.0], [0.2, 0.6], [0.1, 0.84], [0.4, 1.13], [1.2, 1.73], [1.5, 1.81], [2.0, 1.72]], "other_bands'_tops_eV": ["1.83", "2.26", "2.32", "2.25 (unfinished)", "2.48 (unfinished)"], "moved_with_spin": false, "rise_in_the_cell's_pressure_from_start_to_top_GPa": 0.69}, "notes_on_the_results": {"doubts": ["The end lies under 0.05 eV below the top, on the band or in the single points, so the guest may fall straight back."]}}], "run_times": ["a search for paths on the learned potential PET-MAD-S 1.6 (109 atoms): 4,399 s on 16 vCPUs (AMD EPYC).", "r²SCAN relaxations and elastic bands in our DFT code, for a guest in a void, 16 runs (109 atoms): 42 to 161 s each on one H100.", "searches for saddles and their ends with a learned potential, and not DFT, 7 runs (109 atoms): 92 to 193 s each on one shared H100.", "a search for paths on the learned potential PET-MAD-S 1.6, 3 runs (109 atoms): 1,408 to 2,385 s each on 4 vCPUs (AMD EPYC).", "searches for lower electronic states, and single points in r²SCAN, PBEsol and RPBE, in our DFT code, 8 runs (108 to 109 atoms): 48 to 159 s each on one H100.", "r²SCAN relaxation of an element's crystal in our DFT code (12 atoms): 8 s on 8 vCPUs (AMD EPYC).", "PBEsol relaxation of an element's crystal in our DFT code (12 atoms): 7 s on 8 vCPUs (AMD EPYC).", "RPBE relaxation of an element's crystal in our DFT code (12 atoms): 7 s on 8 vCPUs (AMD EPYC).", "searches for lower electronic states, and single points in r²SCAN, PBEsol and RPBE, in our DFT code, 2 runs (108 atoms): 45 to 55 s each on one H200."]}